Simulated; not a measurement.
{"title": "On bare wurtzite ZnO(10-10), one Zn atom takes 2 Cl and then 2 NMe₃", "sort": "ligand addition", "process": "A model of a step in thermal atomic layer etching. Materials and reagents are varied systematically, so this pair needn't be a known or workable etch.", "surface": "bare wurtzite ZnO(10-10). The reacting atom is one of the top Zn atoms, chosen for its low coordination. It starts with 3 O as neighbours.", "notation": "Each energy is that of its equation's right side less the left, so it's negative where energy is released. What isn't in square brackets is a gas. NMe₃ is trimethylamine.", "series": [{"series": "On oxides, a metal atom takes 2 Cl and then 2 NMe₃", "what_changes": "the surface", "here": "bare wurtzite ZnO(10-10)"}, {"series": "On bare wurtzite ZnO(10-10), one Zn atom takes 2 Cl and then 2 of a neutral base", "what_changes": "the ligand", "here": "NMe₃"}, {"series": "On bare wurtzite ZnO(10-10), one Zn atom takes 2 Cl and then one NMe₃ after another", "what_changes": "their number", "here": 2}], "method": {"slab": "The slab was cut from the bulk crystal, with 4 bilayers, of which the lowest 2 are held. Its back is bare and relaxed. For this record DFT relaxed all but the 64 held atoms of the slab's 128 (Zn₆₄O₆₄), in a periodic cell of 12.23 by 12.23 Å at 116° (1.34 nm²) that is 30 Å high.", "dft": "Plane-wave PAW DFT in our DFT code, with a cutoff of 570 eV (around which the plane waves fade out), the Γ point alone, Gaussian smearing of 0.02 eV and a dipole correction. Each gas is one molecule in a box, at the same cutoff. Structures were converged on r²SCAN+rVV10's own forces, to 0.03 eV/Å unless a doubt says otherwise, by our optimiser, in which a learned potential only chooses the next point. Each energy is then a single point with a search for lower electronic states, magnetic ones included. The values in HSE06-D3(BJ), rev-vdW-DF2, RPBE and ωB97M-V are such single points on r²SCAN+rVV10's structures, and not those methods' own minima or saddles. RPBE has no dispersion term, so can put a state that dispersion binds, as it does a large adsorbed molecule, far too high.", "search": "Each changed surface was searched with the potential PET-MAD-S 1.6, learned from r²SCAN without spin, with D3(BJ) added, in 480 to 768 relaxations from random starts, short hot dynamics, ligands placed anew, hops of anions and hops of protons. Only forms in which every ligand is whole and bonded to the reacting atom, and no other metal atom has moved by over 1.6 Å, were counted. Those counts include a deeper search, from new starts and with more moves of anions, for the surface with 2 Cl and 1 NMe₃ on its Zn atom and 2 H on its O atoms, the surface with 2 Cl and 2 NMe₃ on its Zn atom and 2 H on its O atoms and the surface without its Zn atom and with 2 H in its place. Some of its starts had the Cl and OH where other ligands' searches had put them. The vacancy was also searched without the limit on moves, which gained 0.1 eV at most. Molecules' shapes and spins were searched with the learned potential OrbMol-v2. DFT relaxed the lowest one or few of each, and its own lowest is given. A lower form may exist.", "crystal": "The bulk crystal is ZnO in the space group P6_3mc, relaxed in r²SCAN+rVV10, with a 7×7×4 mesh of k-points."}, "known_errors": ["This sort of step hasn't been checked against measurements on surfaces.", "A search with twice the effort and another seed led DFT to a form of one of the changed surfaces over 0.1 eV lower in 11 of 46 repeated cases (by up to 1.33 eV). Those repeats were made without any deeper search. On halides, slabs with 1.5 to 2.1 times the atoms changed 12 cases' energies by 0.076 eV on average (2.1% of their mean size), and by at most 0.22. VASP, on the same structures and where it found the same total moments, changed 26 cases' energies by 0.035 eV on average (1.3% of their mean size), and by at most 0.18. A finer k-mesh changed 24 cases' energies by 0.007 eV on average (0.2% of their mean size), and by at most 0.08.", "With two or more ligands on the atom, one search alone can miss a far lower form. ", "Molecules and crystals passed our check of the changes between like cases, against measured or tabulated enthalpies, which include the vibrations that these energies lack. r²SCAN+rVV10's mean errors, with their shares of the enthalpies' mean size, were 0.17 eV (5%) for 19 sublimations of halides, 0.10 eV (9%) for 13 gaseous dimers and adducts, 0.31 eV (33%) for 9 gas reactions that each exchange two to four F for Cl (half of it from InF₃ alone) and 0.33 eV (35%) for 4 reactions that form gaseous acetylacetonates. In the first two groups its values mostly lie above the enthalpies. On r²SCAN+rVV10's structures the four shares were 4, 8, 50 and 52% in HSE06-D3(BJ); 11, 10, 39 and 46% in rev-vdW-DF2; 43, 42, 41 and 53% in RPBE; 4, 5, 35 and 24% in ωB97M-V.", "Energies are electronic ones, extrapolated to no smearing, with no zero-point, thermal or entropy terms and no spin–orbit coupling. They hold for this slab and coverage, and the slab's size wasn't varied for this case.", "These are differences between minima. No barrier was calculated, nor any decomposition of the ligands, and each gas is the one written molecule, though some would condense or form larger ones."], "values": [{"quantity": "energy to take up the last ligand", "definition": "[the surface with 2 Cl and 1 NMe₃ on its Zn atom and 2 H on its O atoms] + NMe₃ → [the surface with 2 Cl and 2 NMe₃ on its Zn atom and 2 H on its O atoms]", "eV": {"r²SCAN+rVV10": -0.61, "HSE06-D3(BJ)": -0.57, "rev-vdW-DF2": -0.5, "RPBE": 0.46, "ωB97M-V": -0.65}, "agreement": "The 4 methods with dispersion agree on the sign, and span 0.15 eV, or 25% of r²SCAN+rVV10's value. RPBE, without dispersion, has the opposite sign to r²SCAN+rVV10."}, {"quantity": "energy for the atom to leave with its ligands", "definition": "[the surface with 2 Cl and 2 NMe₃ on its Zn atom and 2 H on its O atoms] → [the surface without its Zn atom and with 2 H in its place] + ZnCl₂(NMe₃)₂", "eV": {"r²SCAN+rVV10": 2.75, "HSE06-D3(BJ)": 2.8, "rev-vdW-DF2": 2.29, "RPBE": 0.52, "ωB97M-V": 2.81}, "agreement": "The 4 methods with dispersion agree on the sign, and span 0.52 eV, or 19% of r²SCAN+rVV10's value. RPBE, without dispersion, has the same sign as r²SCAN+rVV10."}, {"quantity": "energy of the whole removal from this site", "definition": "[the starting surface] + 2 HCl + 2 NMe₃ → [the surface without its Zn atom and with 2 H in its place] + ZnCl₂(NMe₃)₂", "eV": {"r²SCAN+rVV10": -3.35, "HSE06-D3(BJ)": -3.23, "rev-vdW-DF2": -3.12, "RPBE": -2.54, "ωB97M-V": -3.41}, "agreement": "The 4 methods with dispersion agree on the sign, and span 0.29 eV, or 9% of r²SCAN+rVV10's value. RPBE, without dispersion, has the same sign as r²SCAN+rVV10."}, {"quantity": "energy of the whole removal from the bulk crystal", "definition": "[one Zn atom's share of the bulk crystal] + 2 HCl + 2 NMe₃ → ZnCl₂(NMe₃)₂ + H₂O", "eV": {"r²SCAN+rVV10": -2.11, "HSE06-D3(BJ)": -2.08, "rev-vdW-DF2": -2.02, "RPBE": -1.78, "ωB97M-V": -2.16}, "agreement": "The 4 methods with dispersion agree on the sign, and span 0.14 eV, or 7% of r²SCAN+rVV10's value. RPBE, without dispersion, has the same sign as r²SCAN+rVV10."}], "notes": ["In the search for the surface with 2 Cl and 1 NMe₃ on its Zn atom and 2 H on its O atoms, the learned potential met a form 0.53 eV below its own lowest, in which a ligand was no longer bonded to the reacting atom, and which DFT didn't calculate. That form was passed over, so the state may be metastable.", "With 2 Cl and 1 NMe₃, the Zn atom has moved 5.6 Å from its site, and is already partly removed.", "In the search for the surface with 2 Cl and 2 NMe₃ on its Zn atom and 2 H on its O atoms, the learned potential met a form 0.88 eV below its own lowest, in which a ligand was no longer bonded to the reacting atom, and which DFT didn't calculate. That form was passed over, so the state may be metastable.", "With 2 Cl and 2 NMe₃, the Zn atom has moved 6.9 Å from its site, and is already partly removed."], "states": {"about": "All of these are r²SCAN+rVV10's, unless a key names another method. An atom's number is its place in the cell, and a bonded neighbour is any atom within about 1.3 times the sum of the covalent radii. A slab's gap and edges are those of the whole thin slab at its k-points, surface states and underside included, so they aren't the material's own. Where a molecule has no bound empty level, its LUMO is a state of its box. The dipole is the whole cell's, and is positive where its positive end is on top. Numbers differ from state to state. Positions are those of the reacting atom, its ligands and their bonded neighbours, or of the atoms around a vacancy, with the vacuum along +z.", "each": [{"state": "the starting surface", "formula": "Zn₆₄O₆₄", "bonded_neighbours_Å": {"Zn115": "O123 1.84, O107 1.91, O110 1.91"}, "bonds_that_tie_it_to_the_surface_Å": {"Zn115": [1.84, 1.91, 1.91]}, "bader_charges_e": {"Zn115": 1.25}, "gap_eV": {"r²SCAN+rVV10": 1.26, "HSE06-D3(BJ)": 2.55}, "band_edges_from_the_vacuum_eV": {"r²SCAN+rVV10": {"highest_filled": -5.91, "lowest_empty": -4.65}, "HSE06-D3(BJ)": {"highest_filled": -6.72, "lowest_empty": -4.17}}, "dipole_e_Å": -0.02, "positions_Å": "O107 -3.77 9.94 14.35; O110 -5.47 7.20 14.35; Zn115 -3.92 8.13 14.97; O123 -2.39 7.18 15.32"}, {"state": "the surface with 2 Cl and 1 NMe₃ on its Zn atom and 2 H on its O atoms", "formula": "Zn₆₄C₃H₁₁NO₆₄Cl₂", "other_starts_relaxed_by_dft_lie_higher_by_eV": [0.09, 0.09, 0.65, 0.79, 0.9, 0.94], "bonded_neighbours_Å": {"Zn115": "O125 2.06, O126 2.11, N133 2.13, Cl131 2.40, Cl130 2.47", "H129": "O123 0.97", "H132": "O128 0.96"}, "bonds_that_tie_it_to_the_surface_Å": {"Zn115": [2.06, 2.11]}, "ligands'_bonds_to_metal_atoms_Å": ["Cl: Cl130–Zn115 2.47, Cl130–Zn120 2.28", "Cl: Cl131–Zn115 2.40, Cl131–Zn117 2.35", "NMe₃: N133–Zn115 2.13"], "rise_from_its_starting_place_Å": 1.84, "bader_charges_e": {"Zn115": 1.25, "Cl130": -0.66, "Cl131": -0.66, "N133": -1.05, "sum over the ligands": -1.19}, "gap_eV": {"r²SCAN+rVV10": 1.3, "HSE06-D3(BJ)": 2.59}, "dipole_e_Å": 0.58}, {"state": "the surface with 2 Cl and 2 NMe₃ on its Zn atom and 2 H on its O atoms", "formula": "Zn₆₄C₆H₂₀N₂O₆₄Cl₂", "other_starts_relaxed_by_dft_lie_higher_by_eV": [0.01, 0.92, 1.02, 1.03, 1.2], "bonded_neighbours_Å": {"Zn115": "O125 1.96, N131 2.17, N144 2.19, Cl130 2.54, Cl129 2.57", "H157": "O123 0.97", "H158": "O128 0.96"}, "bonds_that_tie_it_to_the_surface_Å": {"Zn115": [1.96]}, "ligands'_bonds_to_metal_atoms_Å": ["Cl: Cl129–Zn115 2.57, Cl129–Zn117 2.35", "Cl: Cl130–Zn115 2.54, Cl130–Zn120 2.28", "NMe₃: N131–Zn115 2.17", "NMe₃: N144–Zn115 2.19"], "rise_from_its_starting_place_Å": 2.44, "bader_charges_e": {"Zn115": 1.23, "Cl129": -0.67, "Cl130": -0.68, "N131": -1.05, "N144": -1.05, "sum over the ligands": -1.14}, "gap_eV": {"r²SCAN+rVV10": 1.3, "HSE06-D3(BJ)": 2.59}, "band_edges_from_the_vacuum_eV": {"r²SCAN+rVV10": {"highest_filled": -4.15, "lowest_empty": -2.86}, "HSE06-D3(BJ)": {"highest_filled": -4.99, "lowest_empty": -2.4}}, "dipole_e_Å": 1.29, "positions_Å": "Zn115 -5.40 1.90 17.41; Zn117 -7.41 2.80 15.25; Zn120 -3.11 0.00 15.22; O123 -2.49 7.23 15.27; O125 -5.76 1.71 15.49; O128 -1.41 -1.02 15.27; Cl129 -7.06 3.85 17.31; Cl130 -3.82 -0.10 17.39; N131 -3.84 3.00 18.44; C132 -4.23 4.40 18.71; C133 -2.59 3.03 17.64; C134 -3.53 2.35 19.73; H135 -4.39 4.90 17.75; H136 -3.43 4.90 19.26; H137 -5.15 4.43 19.29; H138 -1.82 3.58 18.19; H139 -2.25 2.01 17.46; H140 -2.83 3.55 16.71; H141 -4.39 2.39 20.39; H142 -3.24 1.31 19.56; H143 -2.69 2.87 20.22; N144 -6.78 0.94 18.82; C145 -6.27 -0.33 19.37; C146 -8.00 0.63 18.03; C147 -7.17 1.81 19.94; H148 -6.08 -1.03 18.56; H149 -7.02 -0.76 20.05; H150 -5.34 -0.16 19.91; H151 -8.73 0.12 18.68; H152 -8.44 1.55 17.67; H153 -7.73 -0.03 17.20; H154 -6.31 1.97 20.60; H155 -7.52 2.76 19.56; H156 -7.96 1.33 20.52; H157 -3.32 7.74 15.17; H158 -1.17 -1.20 16.19"}, {"state": "NMe₃", "formula": "C₃H₉N", "bader_charges_e": {"N1": -1.03}}, {"state": "the surface without its Zn atom and with 2 H in its place", "formula": "Zn₆₃H₂O₆₄", "other_starts_relaxed_by_dft_lie_higher_by_eV": [0.09, 0.2], "bonded_neighbours_Å": {"H128": "O122 0.96", "H129": "O110 0.98", "O107": "Zn115 1.88, Zn104 1.93, Zn83 1.93", "O110": "H129 0.98, Zn117 1.96, Zn103 2.04, Zn86 2.06", "O122": "H128 0.96, Zn102 1.93, Zn99 1.94"}, "gap_eV": {"r²SCAN+rVV10": 1.29, "HSE06-D3(BJ)": 2.58}, "dipole_e_Å": 0.09, "positions_Å": "O107 -3.80 9.80 14.37; O110 -5.43 7.28 14.33; O122 -2.07 6.98 15.39; H128 -2.56 7.30 16.15; H129 -4.73 7.89 14.66"}, {"state": "ZnCl₂(NMe₃)₂", "formula": "ZnC₆H₁₈N₂Cl₂", "bonded_neighbours_Å": {"Zn1": "N17 2.12, N4 2.12, Cl3 2.20, Cl2 2.20"}, "bader_charges_e": {"Zn1": 1.16, "Cl2": -0.69, "Cl3": -0.69, "N4": -1.07, "N17": -1.07}, "homo_lumo_gap_eV": {"r²SCAN+rVV10": 5.78, "HSE06-D3(BJ)": 6.23}, "positions_Å": "Zn1 8.74 9.51 7.60; Cl2 10.25 10.61 6.44; Cl3 6.95 8.44 6.92; N4 7.96 10.99 8.90; C5 7.02 10.43 9.88; C6 7.24 11.89 7.98; C7 9.02 11.74 9.59; H8 6.27 9.83 9.35; H9 6.52 11.23 10.43; H10 7.55 9.79 10.58; H11 6.78 12.71 8.54; H12 6.47 11.32 7.46; H13 7.94 12.29 7.25; H14 8.60 12.59 10.14; H15 9.74 12.10 8.85; H16 9.53 11.09 10.30; N17 9.88 7.99 8.55; C18 10.28 7.12 7.42; C19 9.09 7.21 9.50; C20 11.09 8.53 9.20; H21 9.39 6.74 6.93; H22 10.89 6.29 7.79; H23 10.86 7.71 6.71; H24 9.65 6.35 9.87; H25 8.17 6.88 9.01; H26 8.82 7.84 10.36; H27 11.73 7.71 9.55; H28 10.80 9.14 10.05; H29 11.63 9.15 8.49"}, {"state": "HCl", "formula": "HCl", "bonded_neighbours_Å": {"H1": "Cl2 1.28"}, "bader_charges_e": {"H1": 0.29, "Cl2": -0.29}}, {"state": "H₂O", "formula": "H₂O", "bonded_neighbours_Å": {"H1": "O2 0.96"}, "bader_charges_e": {"H1": 0.57, "O2": -1.14}}]}, "run_times": ["r²SCAN+rVV10 relaxation in our DFT code, with the learned potential PET-MAD choosing the steps, 20 runs (128 to 158 atoms): 30 to 541 s each on 16 vCPUs (AMD EPYC, Intel Xeon).", "r²SCAN+rVV10 single point in our DFT code, with a search for lower electronic states, 20 runs (128 to 158 atoms): 63 to 298 s each on 16 vCPUs (AMD EPYC, Intel Xeon, Intel Xeon 6975P-C).", "search for low forms with the learned potential PET-MAD and D3(BJ), 22 runs (129 to 158 atoms): 736 to 4,590 s each on 16 vCPUs (AMD EPYC, Intel Xeon).", "search for low forms with the learned potential PET-MAD and D3(BJ), 3 runs (128 to 129 atoms): 1,437 to 2,413 s each on 32 vCPUs (AMD EPYC).", "rev-vdW-DF2 single point in our DFT code, with a search for lower electronic states, 5 runs (128 to 158 atoms): 40 to 189 s each on 16 vCPUs (AMD EPYC, Intel Xeon).", "RPBE single point in our DFT code, with a search for lower electronic states, 5 runs (128 to 158 atoms): 31 to 57 s each on 16 vCPUs (AMD EPYC).", "HSE06-D3(BJ) single point in our DFT code, with a search for lower electronic states, 2 runs (128 to 129 atoms): 13 to 17 s each on one H200.", "ωB97M-V single point in our DFT code, with a search for lower electronic states (128 atoms): 30 s on one H100.", "HSE06-D3(BJ) single point in our DFT code, with a search for lower electronic states, 2 runs (145 to 158 atoms): 548 to 662 s each on 16 vCPUs (Intel Xeon).", "ωB97M-V single point in our DFT code, with a search for lower electronic states, 2 runs (145 to 158 atoms): 1,068 to 1,846 s each on 16 vCPUs (AMD EPYC).", "search for a molecule's low forms with the learned potential OrbMol-v2, 4 runs (2 to 29 atoms): 8 to 106 s each on 8 vCPUs (AMD EPYC).", "r²SCAN+rVV10 relaxation of a molecule in our DFT code, with the learned potential OrbMol-v2 choosing the steps, 4 runs (2 to 29 atoms): 13 to 39 s each on 16 vCPUs (AMD EPYC).", "r²SCAN+rVV10 single point of a molecule in our DFT code, with a search for lower electronic states, 3 runs (2 to 13 atoms): 32 to 40 s each on 8 vCPUs (AMD EPYC).", "rev-vdW-DF2 single point of a molecule in our DFT code, with a search for lower electronic states, 3 runs (2 to 13 atoms): 18 to 22 s each on 8 vCPUs (AMD EPYC).", "RPBE single point of a molecule in our DFT code, with a search for lower electronic states, 3 runs (2 to 13 atoms): 9 to 11 s each on 8 vCPUs (AMD EPYC).", "HSE06-D3(BJ) single point of a molecule in our DFT code, with a search for lower electronic states, 3 runs (2 to 13 atoms): 17 to 30 s each on 8 vCPUs (AMD EPYC).", "ωB97M-V single point of a molecule in our DFT code, with a search for lower electronic states, 3 runs (2 to 13 atoms): 60 to 89 s each on 8 vCPUs (AMD EPYC).", "HSE06-D3(BJ) single point in our DFT code, with a search for lower electronic states (129 atoms): 26 s on one H100.", "ωB97M-V single point in our DFT code, with a search for lower electronic states, 2 runs (129 atoms): 30 to 35 s each on one H200.", "r²SCAN+rVV10 single point of a molecule in our DFT code, with a search for lower electronic states (29 atoms): 68 s on 16 vCPUs (Intel Xeon).", "rev-vdW-DF2 single point of a molecule in our DFT code, with a search for lower electronic states (29 atoms): 59 s on 16 vCPUs (Intel Xeon).", "RPBE single point of a molecule in our DFT code, with a search for lower electronic states (29 atoms): 68 s on 16 vCPUs (Intel Xeon).", "HSE06-D3(BJ) single point of a molecule in our DFT code, with a search for lower electronic states (29 atoms): 111 s on 16 vCPUs (Intel Xeon).", "ωB97M-V single point of a molecule in our DFT code, with a search for lower electronic states (29 atoms): 149 s on 16 vCPUs (AMD EPYC).", "r²SCAN+rVV10 single point of the bulk crystal in our DFT code, with a search for lower electronic states (4 atoms): 4 s on 16 vCPUs (AMD EPYC).", "rev-vdW-DF2 single point of the bulk crystal in our DFT code, with a search for lower electronic states (4 atoms): 4 s on 16 vCPUs (AMD EPYC).", "RPBE single point of the bulk crystal in our DFT code, with a search for lower electronic states (4 atoms): 4 s on 16 vCPUs (AMD EPYC).", "HSE06-D3(BJ) single point of the bulk crystal in our DFT code, with a search for lower electronic states (4 atoms): 14 s on one H200.", "ωB97M-V single point of the bulk crystal in our DFT code, with a search for lower electronic states (4 atoms): 14 s on one H100."]}